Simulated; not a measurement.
{"formula": "EuPdSn", "space_group": "Pnma", "property": "Mössbauer parameters", "of": {"nucleus": "119Sn"}, "method": {"name": "r²SCAN", "program": "dft", "known_error": "In our tests its isomer shifts missed 27 measured ones by 0.12 mm/s on average, and its splittings were typically a quarter off, and too large for tin(II)."}, "notes": ["The parameters are for atoms at rest. Velocities are for the γ ray of 23.87 keV. The splitting has the sign of eQVzz, for the excited level's tabulated quadrupole moment Q of −132 mb (Stone, IAEA, INDC(NDS)-0833, 2021).", "The hyperfine field rests on the calculated magnetic order, leaves out its orbital and dipolar parts, and isn't given as a value. At Sb in Pd₂MnSb it was 15% too large (Phys. Rev. C 13, OSTI 7362589).", "The isomer shift is against CaSnO₃ or SnO₂, from the density at the nucleus by a straight line that is fitted to the measured shifts of 27 sites. How well it ranks similar crystals hasn't been tested.", "Spin–orbit coupling is left out, which can move the gradients at and beside Eu and Sn. In our tests it moved some heavy elements' by next to nothing, and Bi's in Bi₂Se₃ by over half.", "The gradients are those of the magnetic state, whose order, uneven filling of the orbitals or slight distortion can give a site a gradient or an asymmetry that the structure's symmetry forbids.", "The remaining notes are on the crystal's structure and ground state.", "r²SCAN puts Eu's filled 4f levels too high, which narrows the gap of a compound of divalent Eu or closes it, and its volume can be 5% too small.", "r²SCAN can choose the wrong magnetic order in a metal."], "caution": "The crystal's structure or ground state is in some doubt; see the notes after the results.", "values": {"sites": {"Sn": {"isomer_shift_mm_per_s": 1.85, "quadrupole_splitting_mm_per_s": -0.88, "Vzz_1e21_V_per_m2": 9.91, "asymmetry": 0.67, "Vzz_axis": "at 56° to its shortest bond (to Pd)", "contact_hyperfine_field_T": null}}}, "structure": {"cell": {"a": 7.544, "b": 4.735, "c": 7.957}, "sites": [["Eu", "4c", 0.0214, 0.25, 0.188], ["Pd", "4c", 0.2976, 0.25, 0.9017], ["Sn", "4c", 0.17, 0.25, 0.5787]], "relaxed_in": "r²SCAN", "starting_structure": "a calculated one from the Materials Project"}, "ground_state": {"method": "r²SCAN", "program": "dft", "energy_above_hull_meV_per_atom": 0, "magnetic_order": "antiferromagnetic"}, "notes_on_the_results": {"notes": ["At Sn the calculation gives a contact hyperfine field of size 2.9 T.", "By Löwdin's projections, Sn's valence shell holds 1.31 s and 2.83 p electrons, of which the p orbital along the axis of Vzz holds 0.88 electrons, and the two across it 0.98 each on average. These counts move charge from anions to cations, so they compare only between sites with like neighbours, and to about 0.03 electron. In our tests an imbalance of under 0.2 electron followed the gradient poorly. In a few test crystals an s electron was worth about +3.6 mm/s of shift, and a p electron −0.4.", "The remaining notes are on the crystal's structure and ground state.", "Learned potentials relaxed some other structures of this formula and put them higher, and DFT didn't calculate them, so one may still be lower.", "Spin–orbit coupling takes the ground state's density of states at the Fermi level from 0.66 to 1.00 per eV per atom. So large a change may come from a sharp peak, and is then unreliable."]}, "run_times": {"this_property": ["r²SCAN single point with electric field gradients, 2 runs (24 atoms, spin-polarised): 1.8 min (160 k-points) and 4.8 min (320 k-points) on 16 vCPUs (AMD EPYC).", "r²SCAN single point (24 atoms, 160 k-points, spin-polarised): 2.2 min on 16 vCPUs (AMD EPYC).", "Together these used 2.3 vCPU-hours."]}}